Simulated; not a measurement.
{"formula": "Ag2PdF5", "space_group": "C2/c", "property": "phonon spectrum", "method": {"name": "harmonic phonons by finite displacements in r²SCAN", "program": "The DFT code for the forces and phonopy 4.13 for the interpolation, with our own scripts for the force constants and sums", "known_error": "In our tests of r²SCAN on magnetic insulators, mostly with a U, the highest optical frequency at Γ, without any longitudinal shift, was typically 1% from the measured one and at worst 35% (17 crystals), and the entropy, which lacks the spins' part, up to 22% too low (4)."}, "notes": ["The force constants are from frozen waves at 6 distinct wavevectors, on a superlattice that is at least 11 Å across.", "The LO–TO splitting is from Born charges and ε∞ found by perturbation theory with PBEsol+U, on the crystal as relaxed in PBEsol+U, with a U of 3.5 eV on Pd, so the longitudinal modes and the highest frequency are less sure than the rest.", "The optical frequencies at Γ are without the shift of the longitudinal modes.", "The sums over the modes are given whether or not the crystal survives to each temperature, and leave out anharmonicity, thermal expansion and the spins' part.", "An instability between the calculated wavevectors could be missed, as could a weak one to a uniform strain.", "The Debye temperature is that of a Debye spectrum with the same mean frequency, and can lie far from the usual one, which rests on the sound waves.", "The dispersion's lines are in the reciprocal axes of the conventional cell, and run from Γ up to the wave that doubles the primitive cell. A point with * is interpolated, which is least sure for the lowest branches, and can make a real mode imaginary. At ζ = 0 the longitudinal modes have their shift for that direction.", "Wavevectors q are in the reciprocal axes of the conventional cell.", "The remaining notes are on the crystal's structure and ground state.", "r²SCAN can choose the wrong magnetic order, or give one to a crystal that really has none."], "caution": "The crystal's structure or ground state is in some doubt; see the notes after the results.", "values": {"has_imaginary_modes": false, "highest_frequency_cm-1": 563, "optical_frequencies_at_gamma_cm-1": [51, 57, 61, 65, 74, 74, 78, 83, 85, 92, 98, 101, 101, 114, 115, 122, 125, 129, 129, 171, 181, 181, 183, 189, 201, 213, 213, 234, 241, 246, 250, 255, 272, 280, 300, 349, 368, 384, 448, 483, 492, 499, 505, 526, 531], "highest_longitudinal_frequency_at_gamma_cm-1": 550, "frequencies_at_zone_boundary_cm-1": {"q = (1, 0, 0)": [32, 32, 38, 42, 53, 61, 65, 68, 69, 76, 77, 83, 89, 89, 93, 112, 118, 119, 119, 123, 131, 142, 171, 171, 180, 181, 200, 203, 215, 222, 233, 238, 244, 259, 266, 273, 276, 301, 346, 366, 377, 448, 479, 485, 505, 505, 543, 563], "q = (1, 0, 1/2)": [34, 34, 43, 43, 54, 54, 63, 63, 76, 76, 83, 83, 92, 92, 104, 104, 118, 118, 129, 129, 147, 147, 148, 148, 188, 188, 200, 200, 216, 216, 234, 234, 246, 246, 272, 272, 284, 284, 362, 362, 430, 430, 480, 480, 507, 507, 552, 552], "q = (0, 0, 1/2)": [34, 34, 38, 38, 62, 62, 71, 71, 78, 78, 87, 87, 95, 95, 106, 106, 112, 112, 132, 132, 140, 140, 146, 146, 187, 187, 196, 196, 212, 212, 240, 240, 246, 246, 273, 273, 284, 284, 370, 370, 431, 431, 485, 485, 507, 507, 529, 529], "q = (1/2, 1/2, 1/2)": [43, 43, 45, 54, 62, 64, 66, 72, 73, 78, 86, 86, 96, 98, 121, 125, 126, 130, 131, 138, 140, 145, 146, 158, 189, 193, 196, 203, 205, 212, 225, 240, 248, 248, 255, 264, 270, 275, 389, 391, 430, 432, 470, 476, 505, 507, 537, 552], "q = (1/2, 1/2, 0)": [43, 48, 52, 53, 54, 58, 65, 69, 73, 77, 79, 82, 90, 96, 110, 117, 125, 125, 129, 142, 145, 152, 164, 172, 180, 182, 203, 205, 212, 213, 228, 233, 245, 248, 250, 262, 273, 296, 353, 392, 405, 448, 468, 482, 503, 505, 533, 557]}, "dispersion_cm-1": {"(ζ, 0, 0)": {"ζ = 0": [0, 0, 0, 51, 57, 61, 65, 74, 74, 79, 83, 85, 92, 101, 101, 113, 114, 122, 125, 125, 129, 129, 171, 181, 181, 184, 189, 201, 213, 213, 234, 241, 246, 250, 255, 271, 290, 300, 349, 368, 384, 448, 483, 492, 505, 505, 531, 550], "ζ = 1/2*": [20, 22, 43, 45, 54, 56, 61, 70, 74, 77, 81, 82, 89, 98, 101, 116, 116, 121, 121, 124, 128, 134, 171, 175, 180, 182, 195, 205, 210, 225, 235, 239, 244, 252, 256, 274, 285, 301, 347, 367, 379, 448, 480, 488, 506, 507, 537, 557], "ζ = 1": [32, 32, 38, 42, 53, 61, 65, 68, 69, 76, 77, 83, 89, 89, 93, 112, 118, 119, 119, 123, 131, 142, 171, 171, 180, 181, 200, 203, 215, 222, 233, 238, 244, 259, 266, 273, 276, 301, 346, 366, 377, 448, 479, 485, 505, 505, 543, 563]}, "(0, ζ, 0)": {"ζ = 0": [0, 0, 0, 51, 57, 61, 66, 74, 74, 78, 83, 85, 92, 98, 101, 101, 115, 118, 122, 129, 129, 139, 176, 181, 183, 184, 189, 201, 213, 213, 236, 241, 246, 250, 255, 272, 280, 308, 349, 368, 384, 448, 483, 492, 499, 520, 526, 546], "ζ = 1/2*": [33, 45, 54, 56, 60, 62, 67, 68, 74, 74, 77, 80, 92, 92, 109, 112, 124, 129, 137, 141, 144, 149, 162, 176, 182, 182, 201, 204, 206, 222, 227, 234, 240, 250, 251, 266, 271, 294, 353, 392, 401, 448, 468, 479, 504, 509, 538, 552], "ζ = 1": [32, 32, 38, 42, 53, 61, 65, 68, 69, 76, 77, 83, 89, 89, 93, 112, 118, 119, 119, 123, 131, 142, 171, 171, 180, 181, 200, 203, 215, 222, 233, 238, 244, 259, 266, 273, 276, 301, 346, 366, 377, 448, 479, 485, 505, 505, 543, 563]}, "(0, 0, ζ)": {"ζ = 0": [0, 0, 0, 51, 57, 61, 65, 74, 75, 78, 83, 85, 92, 101, 101, 104, 114, 122, 122, 125, 129, 129, 171, 181, 181, 183, 189, 201, 213, 213, 234, 244, 246, 250, 260, 271, 281, 300, 349, 368, 384, 469, 483, 492, 504, 505, 527, 531], "ζ = 1/4*": [17, 18, 46, 49, 53, 63, 65, 66, 74, 82, 87, 88, 90, 102, 103, 106, 109, 118, 127, 128, 130, 132, 163, 165, 177, 192, 193, 204, 205, 214, 236, 244, 246, 248, 265, 272, 280, 295, 366, 369, 393, 459, 483, 490, 505, 506, 528, 530], "ζ = 1/2": [34, 34, 38, 38, 62, 62, 71, 71, 78, 78, 87, 87, 95, 95, 106, 106, 112, 112, 132, 132, 140, 140, 146, 146, 187, 187, 196, 196, 212, 212, 240, 240, 246, 246, 273, 273, 284, 284, 370, 370, 431, 431, 485, 485, 507, 507, 529, 529]}}, "density_of_states": {"bin_width_cm-1": 40, "percent_of_modes": [3, 19, 14, 13, 8, 11, 10, 2, 1, 4, 2, 4, 6, 4, 0]}, "mean_frequency_cm-1": 212, "mean_frequency_by_element_cm-1": {"Ag": 83, "Pd": 226, "F": 260}, "debye_temperature_of_the_mean_frequency_K": 406, "widest_gap_cm-1": 37, "branch_groups": [{"branches": 38, "range_cm-1": [0, 308], "kinetic_energy_percent": {"F": 56, "Ag": 32, "Pd": 12}}, {"branches": 6, "range_cm-1": [345, 492], "kinetic_energy_percent": {"F": 96}}, {"branches": 4, "range_cm-1": [499, 563], "kinetic_energy_percent": {"F": 72, "Pd": 28}}], "zero_point_energy_meV_per_atom": 39.4, "vibrational_free_energy_meV_per_atom": {"50 K": 39, "100 K": 34, "200 K": 15, "298 K": -14, "600 K": -144, "1000 K": -375}, "vibrational_entropy_J_per_K_mol_atoms": {"50 K": 4.7, "100 K": 12.2, "200 K": 24.1, "298 K": 32.5, "600 K": 48.9, "1000 K": 61.4}, "isochoric_heat_capacity_J_per_K_mol_atoms": {"50 K": 7.6, "100 K": 14.0, "200 K": 19.9, "298 K": 22.2, "600 K": 24.2, "1000 K": 24.7}, "isochoric_specific_heat_at_298_K_J_per_g_K": 0.427, "mean_on_site_force_constant_N_per_m": {"Ag": 53, "Pd": 499, "F": 99}, "rms_displacement_along_one_axis_at_298_K_Å": {"Ag": 0.133, "Pd": 0.1, "F": 0.152}, "rms_displacement_along_one_axis_at_0_K_Å": {"Ag": 0.048, "Pd": 0.037, "F": 0.072}, "rms_displacement_by_axis_at_298_K_Å": {"Ag": {"a": 0.137, "b": 0.131, "c": 0.128}, "Pd": {"a": 0.111, "b": 0.098, "c": 0.085}, "F": {"a": 0.158, "b": 0.143, "c": 0.153}}}, "structure": {"cell": {"a": 10.949, "b": 5.51, "c": 8.239, "beta": 112.91}, "sites": [["Ag", "8f", 0.1464, 0.4764, 0.3236], ["Pd", "4a", 0, 0, 0], ["F", "4e", 0, 0.1034, 0.25], ["F", "8f", 0.1353, 0.2506, 0.041], ["F", "8f", 0.1431, 0.2419, 0.5992]], "relaxed_in": "r²SCAN", "starting_structure": "a calculated one from the Alexandria database"}, "ground_state": {"method": "r²SCAN", "program": "dft", "energy_above_hull_meV_per_atom": 0, "magnetic_order": "antiferromagnetic"}, "notes_on_the_results": {"notes": ["The zone's boundary is listed only where a wave doubles the cell. The softest mode there has 56% of its kinetic energy on Ag and 44% on F. F moves furthest.", "The forces are those of its calculated antiferromagnetic order at 0 K.", "The remaining notes are on the crystal's structure and ground state.", "Without a U, the gap in r²SCAN of a compound with moments on an open d shell can be several times too narrow."]}, "run_times": {"this_property": ["r²SCAN single point, 119 runs (spin-polarised): from 21 s (16 atoms, 120 k-points) to 76 s (32 atoms, 60 k-points) on 16 vCPUs (AMD EPYC), summing to 1.8 h.", "PBEsol+U single point, 4 runs (16 atoms, spin-polarised): from 14 s (30 k-points, light settings) to 20 s (48 k-points) on 4 vCPUs (AMD EPYC), summing to 67 s.", "PBEsol+U single point (16 atoms, 200 k-points, spin-polarised): 22 s on 16 vCPUs (AMD EPYC).", "PBEsol+U search for the lowest filling of the orbitals, 2 runs (16 atoms, 12 k-points, spin-polarised, light settings): 8 to 9 s each on 4 vCPUs (AMD EPYC).", "PBEsol+U relaxation (16 atoms, 48 k-points, spin-polarised, 7 steps): 21 s on 16 vCPUs (AMD EPYC).", "PBEsol+U single point with band energies, 2 runs (16 atoms, 200 k-points, spin-polarised): 21 s (bands at 21 k-points) and 44 s (bands at 156 k-points) on 16 vCPUs (AMD EPYC).", "PBEsol+U DFPT permittivity and Born charges with their ground state (16 atoms, 100 k-points, further k-points of its own for the field's response, spin-polarised): 2.3 min on 16 vCPUs (AMD EPYC).", "phonopy, phonon spectrum and thermal properties from given force constants (16 atoms): 6 s on 4 vCPUs (AMD EPYC).", "phonopy, phonon density of states from given force constants (16 atoms): 3 s on 4 vCPUs (AMD EPYC).", "phonopy, phonon dispersion from given force constants (16 atoms): 2 s on 4 vCPUs (AMD EPYC).", "Together these used 30 vCPU-hours."]}}